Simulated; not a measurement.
{"formula": "BaCuPuTe4", "space_group": "P2_1/m", "property": "orbital make-up of the electronic states", "method": {"name": "r²SCAN+rVV10, with Löwdin's projections of the states", "program": "our DFT code", "known_error": "In our tests on 61 crystals, our DFT code and VASP agreed within 0.05 eV on a centre and 1 point on a share nine times in ten, but another choice of orbitals often changes a share by 10 to 60% of itself, and typically moves a centre by 0.1 eV, or by 0.3 for an early metal's d and 0.7 for a metal's p."}, "notes": ["Our DFT code projects the states on free atoms' orbitals, made orthogonal by Löwdin's method, and our own script averages over energy, so counts and shares are approximate.", "A shell's centre is the mean energy of the middle 80% of its filled states, over all its element's atoms, and its marks are the means around their 10% and 90% points. Its count includes its share of the bonds, so a formally empty shell has one too.", "Energies are from the Fermi level, and states are counted down to −12 eV, or −17 for Ba 5p, Pu 6d, Te 5s and Te 5p. A shell may have gaps between its marks, so its centre is a mean and needn't be a level. Weight in a distant band can pull a mark far out, and the centre too.", "In reality the 5f states of Pu are much changed by spin–orbit coupling and by correlation, which are left out, so their figures are only a rough guide.", "Densities of states are of both spins, and are converged to about 5%, except beside narrow peaks and in dips. Those at the Fermi level are averaged over about 0.1 eV, so beside a steep edge they take in its tail.", "The rest of the states lies in shells that aren't named, such as most elements' outer s, or in no orbital, as between the atoms. Most metals' empty p shells aren't projected on, so their neighbours' counts and shares take in part of that weight.", "The empty d shell of Ba is projected on for the shares, and not for the counts.", "The d shells of Ba and Pu are wide enough to take in part of the neighbours' states, so their weight in the filled states and at the Fermi level can be too high.", "These states are calculated without spin–orbit coupling, which would split Ba 5p and Te 5p.", "The remaining notes are on the crystal's structure and ground state.", "A partly filled 5f shell has several states in r²SCAN, and a calculation can end in one that is up to 0.1 eV per atom above the lowest, with another gap and another ranking of the magnetic orders. In our tests, r²SCAN's volumes for metals with moments on plutonium ran from 6% too small to 10% too large.", "The ground state's moments on plutonium are the spins alone, without the orbital moments that spin–orbit coupling brings. The real moments on plutonium, and their order, may be quite different, and in many such metals they vanish.", "DFT can miss strong correlation in the 5f bands of plutonium, so the real states at the Fermi level may be quite different.", "r²SCAN+rVV10 can give a metal moments that are too large, or that the real one lacks, and can choose the wrong order."], "caution": "The crystal's structure or ground state is in some doubt; see the notes after the results.", "structure": {"cell": {"a": 7.646, "b": 6.295, "c": 9.473, "beta": 107.64}, "sites": [["Ba", "2e", 0.247, 0.25, 0.0638], ["Cu", "2e", 0.7345, 0.25, 0.6825], ["Pu", "2e", 0.2782, 0.25, 0.5641], ["Te", "2e", 0.5695, 0.25, 0.8756], ["Te", "2e", 0.5843, 0.25, 0.405], ["Te", "4f", 0.0141, 0.505, 0.7203]], "relaxed_in": "r²SCAN+rVV10", "starting_structure": "a calculated one from the Alexandria database"}, "values": {"filled_shells": {"Ba 5p": {"electrons_per_atom": 6.0, "centre_eV": -13.37, "lower_mark_eV": -13.5, "upper_mark_eV": -12.5}, "Cu 3d": {"electrons_per_atom": 9.8, "centre_eV": -2.59, "lower_mark_eV": -3.5, "upper_mark_eV": -1.1}, "Pu 6d": {"electrons_per_atom": 2.3, "centre_eV": null, "lower_mark_eV": null, "upper_mark_eV": -0.9}, "Pu 5f": {"electrons_per_atom": 5.3, "centre_eV": -1.1, "lower_mark_eV": -2.0, "upper_mark_eV": -0.3}, "Te 5s": {"electrons_per_atom": 1.8, "centre_eV": -10.82, "lower_mark_eV": -12.2, "upper_mark_eV": -8.3}, "Te 5p": {"electrons_per_atom": 4.6, "centre_eV": -2.38, "lower_mark_eV": -4.5, "upper_mark_eV": -0.7}}, "states_at_the_fermi_level_per_eV_per_atom": 0.4, "mean_states_per_eV_per_atom_in_ranges_from_the_fermi_level": {"−1.5 to 0 eV": 1.14, "−0.3 to 0 eV": 0.53, "0 to 0.3 eV": 0.41, "0 to 1.5 eV": 0.3}, "shares_at_the_fermi_level_percent": {"Pu 5f": 44, "Te 5p": 41, "Cu 3d": 7, "Pu 6d": 3, "Ba 5d": 2, "Te 5s": 1, "the rest": 2}, "states_at_the_fermi_level_per_eV_per_atom_of_its_element": {"Ba 5d": 0.051, "Cu 3d": 0.21, "Pu 6d": 0.073, "Pu 5f": 1.24, "Te 5s": 0.008, "Te 5p": 0.29}}, "ground_state": {"method": "r²SCAN+rVV10", "program": "our DFT code", "energy_above_hull_meV_per_atom": 29, "magnetic_order": "antiferromagnetic", "kind_of_order_is_decided_in_this_method": false}, "notes_on_the_results": {"notes": ["Part of Pu 6d lies far down, among the s bands, which pull its lower mark down to −10.9 eV, and can pull its centre too, which comes out at −3.83 eV, so neither is given as a value.", "Within 1.5 eV of the Fermi level the density of states, per eV and atom and averaged over about 0.1 eV, is highest (1.90) at −0.95 eV. It stays above half of that from −2.43 to −0.63 eV, which reaches beyond those 1.5 eV. Within 1.5 eV of the Fermi level it is lowest (0.070) at +1.25 eV.", "The remaining notes are on the crystal's structure and ground state.", "The magnetic order is undecided, since the lowest states are too close to rank with confidence."]}, "run_times": {"this_property": ["Our DFT code, r²SCAN+rVV10 single point with density of states, 2 runs (28 atoms, 90 k-points, 396-point k-mesh for the density of states, spin-polarised): 23 min each on 16 vCPUs (Intel Xeon).", "Of these, the runs added for the analysis of the shells (methods run: r²SCAN+rVV10) used 6.1 vCPU-hours.", "Of these, the runs added for the analysis of the Fermi level (methods run: r²SCAN+rVV10) used 6.3 vCPU-hours.", "A calculation may also rest on runs that weren't added for it."]}}